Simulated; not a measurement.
{"formula": "Cs2BaOs3O12", "space_group": "R-3m", "property": "Mössbauer parameters", "of": {"nucleus": "189Os"}, "method": {"name": "r²SCAN", "program": "dft", "known_error": "These runs use's own PAW data, which differ from the ground state's."}, "notes": ["The parameters are for atoms at rest. Velocities are for the γ ray of 36.2 keV. The coupling is eQVzz, for the ground level's tabulated quadrupole moment Q of +860 mb (Stone, IAEA, INDC(NDS)-0833, 2021).", "The isomer shift is against a source of ¹⁸⁹Ir, from the density at the nucleus by a straight line that is fitted to the measured shifts of 5 sites. So few sites, none of them in an alloy, make the known error itself unsure, and three of them are complex ions, which we calculated in salts of our own choice. We haven't compared this nucleus's calculated couplings with measured ones.", "Spin–orbit coupling is left out, which can move the gradients at and beside Os. In our tests it moved some heavy elements' by next to nothing, and Bi's in Bi₂Se₃ by over half."], "caution": "The crystal's structure or ground state is in some doubt; see the notes after the results.", "structure": {"cell": {"a": 7.373, "c": 18.009}, "sites": [["Cs", "6c", 0, 0, 0.3973], ["Ba", "3a", 0, 0, 0], ["Os", "9d", 0.5, 0, 0.5], ["O", "18h", 0.1259, 0.8741, 0.1496], ["O", "18h", 0.1396, 0.8604, 0.7368]], "relaxed_in": "r²SCAN", "starting_structure": "a calculated one from the Alexandria database"}, "values": {"sites": {"Os": {"isomer_shift_mm_per_s": -1.3, "quadrupole_coupling_mm_per_s": -19.18, "Vzz_1e21_V_per_m2": -26.9, "asymmetry": 0.33, "Vzz_axis": "towards a neighbouring O"}}}, "ground_state": {"method": "r²SCAN", "program": "dft", "energy_above_hull_meV_per_atom": 21, "magnetic_order": "none"}, "notes_on_the_results": {"notes": ["By Löwdin's projections in the DFT code, Os's d orbitals hold 5.55 electrons, and dxy + dx²−y² − (dxz + dyz)/2 − dz² is +0.56, with z along the axis of Vzz. These counts move charge from anions to cations, so they compare only between sites with like neighbours, and to about 0.03 electron. A positive imbalance makes Vzz more positive, but uneven p orbitals, which aren't counted, often outweigh it.", "The remaining notes are on the crystal's structure and ground state.", "The ground state's bands, in r²SCAN, touch or overlap only slightly, and that functional can close a real gap."]}, "run_times": {"this_property": ["r²SCAN single point with electric field gradients (18 atoms, 9×9×9 k-mesh): 86 s on 4 vCPUs (Intel Xeon).", "r²SCAN single point with electric field gradients on a coarser k-mesh as a check (18 atoms, 7×7×7 k-mesh): 48 s on 4 vCPUs (Intel Xeon).", "r²SCAN single point (18 atoms, 7×7×7 k-mesh): 15 s on 16 vCPUs (Intel Xeon).", "Together these used 13 vCPU-minutes."]}}